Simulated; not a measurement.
{"formula": "Bi2CoTiO6", "space_group": "Pm", "property": "relaxed structure and formation energy", "method": {"name": "r²SCAN+U (U = 2.3 eV on Co and 1.4 eV on Ti)", "program": "dft", "known_error": "On oxides and halides with a U in our tests, it missed measured formation enthalpies by 0.03 eV per atom and volumes by 1% on average. Its competing phases and elements may have used any of our builds. Put on one zero, their energies agreed within 0.13 meV per atom in nine of ten, but about one magnetic run in fifty ended in another state."}, "notes": ["A learned potential took the relaxation's first steps, and DFT finished it. No distortion of lower symmetry was looked for, except any that an order of spins or orbitals brings, so the crystal may be unstable against one.", "The values with spin–orbit coupling rest on a further run, with no atom moved and the spins started along c. All the others leave it out. In our tests on four compounds of Pb, formation energies lay 0.12 eV per atom below measured enthalpies on average without the coupling, and 0.03 below with it.", "The hull is built from a list of measured and predicted phases of these elements, in the same method. Most of those were relaxed by a learned potential and then loosely by DFT, which in a few left the potential's cell as it was.", "The energies of the metals with a U, and of O₂, F₂ and Cl₂, each have a shift that is fitted to measured formation enthalpies.", "A label such as Bi1 counts that element's sites, in the structure's order.", "The formation energy is relative to rhombohedral Bi, Co's fitted energy, Ti's fitted energy and O₂'s fitted energy.", "Our list of phases has no other structure of this formula, so none was compared.", "Its gap is called direct or indirect in the zone of the magnetic cell, which is twice as large as the crystal's primitive cell and folds its bands.", "In our tests on oxides, the gap in r²SCAN with a U missed measured ones by 0.5 eV on average, and was about as often too wide as too narrow.", "With spin–orbit coupling a gap in r²SCAN+U is usually too narrow, so it needn't be nearer the real one than the gap without.", "r²SCAN+U can choose the wrong magnetic order, or give one to a crystal that really has none."], "caution": "Some of these results are doubtful; see the notes after them.", "values": {"formation_energy_eV_per_atom": -1.907, "energy_above_hull_meV_per_atom": 45, "band_gap_eV": 1.71, "gap_is_direct": false, "least_direct_gap_eV": 1.9, "density_g_per_cm3": 7.44, "volume_Å3_per_atom": 13.86, "magnetic_order": "antiferromagnetic", "kind_of_order_is_decided_in_this_method": true, "net_moment_μB_per_formula_unit": 0.0, "formation_energy_with_spin_orbit_eV_per_atom": -1.818, "band_gap_with_spin_orbit_eV": 1.49, "dimensions_of_bonding": 3, "is_polar": true, "nearest_neighbours_Å": {"Ti–O": 1.76, "Co–O": 1.93, "Bi–O": 2.14}, "neighbours": {"Bi1": "7 O (3 at 2.14 to 2.21 and 4 at 2.65 to 2.87 Å)", "Bi2": "7 O (4 at 2.21 to 2.34 and 3 at 2.76 to 2.88 Å) [1 more O at 3.08 Å]", "Co": "5 O (1 at 1.93, 2 at 2.03 and 2 at 2.14 Å) [CoO₅ square pyramid]", "Ti": "5 O (1 at 1.76, 2 at 1.92 and 2 at 1.98 Å) [TiO₅ square pyramid]", "O1": "1 Co at 1.93 Å and 3 Bi (1 at 2.14 and 2 at 2.88 Å)", "O2": "1 Ti at 1.76 Å and 3 Bi (1 at 2.76 and 2 at 2.87 Å)", "O3": "1 Ti at 1.98 Å, 1 Co at 2.14 Å and 2 Bi at 2.21 and 2.34 Å", "O4": "1 Ti at 1.92 Å, 1 Co at 2.03 Å and 2 Bi at 2.21 and 2.65 Å"}, "shortest_distances_of_other_pairs_Å": {"Bi–Ti": 3.19, "Bi–Co": 3.23, "Bi–Bi": 3.65, "Co–Ti": 3.74}, "lowest_mixture_of_other_formulas": [{"formula": "Bi12TiO20", "space_group": "I23", "share_of_atoms": 0.412, "formation_energy_eV_per_atom": -1.561, "structure_is_from": "the Materials Project"}, {"formula": "Co2TiO4", "space_group": "P4_322", "share_of_atoms": 0.35, "formation_energy_eV_per_atom": -2.16, "structure_is_by_analogy": true}, {"formula": "Bi4Ti3O12", "space_group": "Aea2", "share_of_atoms": 0.237, "formation_energy_eV_per_atom": -2.321, "structure_is_from": "the Materials Project"}], "energy_above_that_mixture_meV_per_atom": 45}, "structure": {"cell": {"a": 4.775, "b": 5.379, "c": 5.398, "beta": 91.08}, "sites": [["Bi", "1a", 0, 0, 0], ["Bi", "1b", 0.0402, 0.5, 0.546], ["Co", "1a", 0.4485, 0, 0.5591], ["Ti", "1b", 0.4376, 0.5, 0.0765], ["O", "1a", 0.8472, 0, 0.6255], ["O", "1b", 0.8069, 0.5, 0.0736], ["O", "2c", 0.2995, 0.258, 0.8271], ["O", "2c", 0.3113, 0.2625, 0.3163]], "relaxed_in": "r²SCAN+U (U = 2.3 eV on Co and 1.4 eV on Ti)", "before_relaxation": {"source": "a calculated one from the Alexandria database", "space_group": "Pm", "cell": {"a": 4.9, "b": 5.416, "c": 5.433, "beta": 92.76}, "sites": [["Bi", "1a", 0, 0, 0], ["Bi", "1b", 0.0286, 0.5, 0.54], ["Co", "1a", 0.4383, 0, 0.5581], ["Ti", "1b", 0.4274, 0.5, 0.0811], ["O", "1a", 0.8319, 0, 0.6205], ["O", "1b", 0.7908, 0.5, 0.0933], ["O", "2c", 0.292, 0.2585, 0.8299], ["O", "2c", 0.2991, 0.262, 0.3183]]}}, "notes_on_the_results": {"notes": ["Through its 7 O, Bi1 shares edges with 4 Bi, 2 Co and 2 Ti, and corners with 2 Bi, 1 Co and 2 Ti. Through its 7 O, Bi2 shares edges with 4 Bi, 2 Co and 2 Ti, and corners with 2 Bi, 2 Co and 1 Ti. Through its 5 O, Co shares edges with 4 Bi, and corners with 3 Bi and 4 Ti. Through its 5 O, Ti shares edges with 4 Bi, and corners with 3 Bi and 4 Co.", "Occupations of the d shells' natural orbitals, out of 1 for each spin, with U = 2.3 eV on Co and 1.4 eV on Ti: Co, majority 1.00 × 2, 0.99 × 3 and minority 0.99 × 2, 0.11 × 2, 0.07; Ti, 0.28, 0.27, 0.22, 0.21, 0.12 in both spins.", "The electrons with a U may settle in several states, and this is the lowest that a search found in this cell."]}, "run_times": {"relaxation_and_ground_state": ["The learned potential PET-OMat, first guess at the structure, which DFT may not use (10 atoms): 10 s on 4 vCPUs (AMD EPYC).", "r²SCAN+U single point, 18 runs: from 8 s (10 atoms, 48 k-points, light settings) to 32 s (20 atoms, 24 k-points, spin-polarised, light settings) on 4 vCPUs, summing to 6.3 min.", "r²SCAN+U single point, 3 runs (spin-polarised): from 16 s (10 atoms, 280 k-points) to 40 s (20 atoms, 144 k-points) on 16 vCPUs, summing to 74 s.", "r²SCAN+U search for the lowest filling of the orbitals, 2 runs (spin-polarised, light settings): 23 s (20 atoms, 2×2×2 k-mesh) and 64 s (10 atoms, 3×3×3 k-mesh) on 4 vCPUs.", "r²SCAN+U relaxation (10 atoms, 72 k-points, spin-polarised, 8 steps): 20 s on 16 vCPUs (AMD EPYC).", "r²SCAN+U single point with band energies, 3 runs (20 atoms, spin-polarised): from 14 s (3×3×3 k-mesh, bands at 12 k-points) to 42 s (144 k-points, bands at 64 k-points) on 16 vCPUs (AMD EPYC), summing to 85 s.", "r²SCAN+U+SOC single point with band energies, 2 runs (20 atoms, 3×3×3 k-mesh): 28 s (bands at 12 k-points) and 28 s (with a search for the band edges over many further k-points) on 16 vCPUs (AMD EPYC).", "Together these used 94 vCPU-minutes."]}}